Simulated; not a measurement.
{"formula": "Cs2InCrCl6", "space_group": "Fm-3m", "property": "band gap", "method": {"name": "HSE06, without phonons or spin–orbit coupling", "program": "dft", "known_error": "In our tests on 44 magnetic insulators of 3d metals, HSE06 missed the measured gap, mostly an edge of absorption, by 0.7 eV on average, and was usually too wide."}, "notes": ["Whether the gap is direct is judged in the zone of the magnetic cell, which is twice as large as the crystal's primitive cell and folds its bands.", "HSE06 with spin–orbit coupling isn't set up here for magnets.", "Spin–orbit coupling, which is left out, may change this gap.", "The remaining notes are on the crystal's structure and ground state.", "r²SCAN+U+rVV10 can choose the wrong magnetic order, or give one to a crystal that really has none."], "structure": {"cell": {"a": 10.524}, "sites": [["Cs", "8c", 0.25, 0.25, 0.25], ["In", "4a", 0, 0, 0], ["Cr", "4b", 0.5, 0.5, 0.5], ["Cl", "24e", 0.2738, 0, 0]], "relaxed_in": "r²SCAN+U+rVV10 (U = 1 eV on Cr)", "starting_structure": "a calculated one from the Alexandria database"}, "values": {"band_gap_eV": 1.69, "gap_type": "direct", "least_direct_gap_eV": 1.69, "band_gap_with_spin_orbit_eV": null, "sizes_of_the_largest_moments_within_atomic_spheres_μB": {"Cr": 2.9}}, "ground_state": {"method": "r²SCAN+U+rVV10", "program": "dft", "energy_above_hull_meV_per_atom": 28, "band_gap_eV": 1.08, "magnetic_order": "antiferromagnetic"}, "run_times": {"this_property": ["HSE06 single point with band energies (20 atoms, 16 k-points, bands at 2 k-points, spin-polarised): 59 s on 16 vCPUs (Intel Xeon)."]}}